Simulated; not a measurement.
{"formula": "BaMg5In7", "space_group": "Imm2", "property": "electric field gradients and quadrupole couplings", "method": {"name": "r²SCAN", "program": "dft", "known_error": "In our tests on 74 crystals, 83 quadrupole couplings of various elements lay typically 10% from the measured ones, and within 25% four times in five, though small ones can be far off."}, "notes": ["The gradients are for atoms at rest. Vzz is the tensor's principal value of largest size. A coupling is the size of eQVzz/h, for the isotope's tabulated quadrupole moment Q (Stone, IAEA, INDC(NDS)-0833, 2021). A site's number counts its element's sites in the structure's order.", "Spin–orbit coupling is left out, which can move the gradients at and beside In. In our tests it moved some heavy elements' by next to nothing, and Bi's in Bi₂Se₃ by over half."], "caution": "Some of these results are doubtful; see the notes after them.", "structure": {"cell": {"a": 6.312, "b": 10.332, "c": 10.119}, "sites": [["Ba", "2a", 0, 0, 0], ["Mg", "2b", 0, 0.5, 0.2648], ["Mg", "8e", 0.2476, 0.2522, 0.747], ["In", "2a", 0, 0, 0.3523], ["In", "2a", 0, 0, 0.6513], ["In", "2b", 0, 0.5, 0.7244], ["In", "4d", 0, 0.2916, 0.4924], ["In", "4d", 0, 0.3484, 0.0013]], "relaxed_in": "r²SCAN", "starting_structure": "a calculated one from the Alexandria database"}, "values": {"sites": {"Ba": {"Vzz_1e21_V_per_m2": 1.62, "asymmetry": 0.98, "isotope": "137Ba", "quadrupole_coupling_size_MHz": 9.25, "highest_NQR_line_MHz": 5.31}, "Mg1": {"Vzz_1e21_V_per_m2": -0.36, "asymmetry": 0.49, "isotope": "25Mg", "quadrupole_coupling_size_MHz": 1.72, "highest_NQR_line_MHz": 0.495}, "Mg2": {"Vzz_1e21_V_per_m2": -0.29, "asymmetry": 0.42, "isotope": "25Mg", "quadrupole_coupling_size_MHz": 1.39, "highest_NQR_line_MHz": 0.403}, "In1": {"Vzz_1e21_V_per_m2": 11.5, "asymmetry": 0.1, "Vzz_axis": "along a", "isotope": "115In", "quadrupole_coupling_size_MHz": 215, "highest_NQR_line_MHz": 35.9}, "In2": {"Vzz_1e21_V_per_m2": 4.24, "asymmetry": 0.91, "Vzz_axis": "along a", "isotope": "115In", "quadrupole_coupling_size_MHz": 79.2, "highest_NQR_line_MHz": 12.3}, "In3": {"Vzz_1e21_V_per_m2": 6.59, "asymmetry": 0.24, "Vzz_axis": "along c", "isotope": "115In", "quadrupole_coupling_size_MHz": 123, "highest_NQR_line_MHz": 20.4}, "In4": {"Vzz_1e21_V_per_m2": 10.1, "asymmetry": 0.46, "Vzz_axis": "at 74° to its shortest bond (to Mg)", "isotope": "115In", "quadrupole_coupling_size_MHz": 188, "highest_NQR_line_MHz": 30.8}, "In5": {"Vzz_1e21_V_per_m2": 11.6, "asymmetry": 0.73, "Vzz_axis": "along a", "isotope": "115In", "quadrupole_coupling_size_MHz": 217, "highest_NQR_line_MHz": 34.6}}}, "ground_state": {"method": "r²SCAN", "program": "dft", "energy_above_hull_meV_per_atom": 38, "magnetic_order": "none"}, "notes_on_the_results": {"notes": ["By Löwdin's projections, In1's p orbital along the axis of Vzz holds 0.59 electrons, and the two across it 0.83 each on average; In4's p orbital along the axis of Vzz holds 0.66 electrons, and the two across it 0.95 each on average; In5's p orbital along the axis of Vzz holds 0.60 electrons, and the two across it 0.89 each on average. These counts move charge from anions to cations, so they compare only between sites with like neighbours, and to about 0.03 electron. In our tests such counts followed large changes of a gradient, but not always those of about 10%.", "At Ba, Mg1 and Mg2, a coarser mesh of k-points may change the gradient by up to a quarter, or by 0.04 × 10²¹ V/m² where it is small.", "Where the asymmetry is near 1, Vzz's sign and axis say little."]}, "run_times": {"this_property": ["r²SCAN single point with electric field gradients, 2 runs (13 atoms): 15 s (288 k-points) and 27 s (640 k-points) on 16 vCPUs (AMD EPYC).", "r²SCAN single point (13 atoms, 288 k-points): 20 s on 16 vCPUs (AMD EPYC).", "Together these used 17 vCPU-minutes."]}}